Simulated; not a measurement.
{"formula": "K3Fe(CN)6", "space_group": "P2_1/c", "property": "magnetic ordering temperature, exchange couplings and magnons", "method": {"name": "r²SCAN fit to collinear orders' energies, with a classical Monte Carlo", "program": "The DFT code and UppASD 6.0.2", "known_error": "On insulators in our tests, it came within a quarter of the measured ordering temperature for 8 of 17, and was mostly too high."}, "notes": ["These values belong to the calculated collinear order, which may well not be the real one, and another order would have others.", "The couplings are from the energies of collinear orders, with the relaxed crystal held. 13 runs were made, in cells of up to 64 atoms. The k-meshes have 16 to 40 points.", "The model leaves out anisotropy, which can hold a collinear order against a small gain.", "The Curie–Weiss temperature is much rougher than an ordering temperature, and can have the wrong sign where couplings compete.", "A coupling's neighbours are the number of such pairs that an atom of its first site has, on average.", "With the same couplings, quantum spins S would have mean-field and Curie–Weiss temperatures (S + 1)/S times as large as these classical ones.", "For Cr, Mn, Fe and Ni, r²SCAN's couplings are about 1.2 to 2.2 times too strong (judging by Alaei et al., arXiv:2504.15764). Classical spins order too low, which partly hides that in the temperature.", "The remaining notes are on the crystal's structure and ground state.", "r²SCAN can choose the wrong magnetic order, or give one to a crystal that really has none."], "caution": "Some of these results are doubtful; see the notes after them.", "structure": {"cell": {"a": 7.063, "b": 10.373, "c": 8.297, "beta": 106.69}, "sites": [["K", "2a", 0, 0, 0], ["K", "4e", 0.4982, 0.2307, 0.8791], ["Fe", "2c", 0, 0, 0.5], ["C", "4e", 0.1209, 0.1665, 0.5342], ["C", "4e", 0.1875, 0.5511, 0.2065], ["C", "4e", 0.185, 0.5578, 0.8858], ["N", "4e", 0.2006, 0.234, 0.0561], ["N", "4e", 0.2984, 0.5814, 0.3341], ["N", "4e", 0.2956, 0.5921, 0.8141]], "relaxed_in": "r²SCAN", "starting_structure": "a measured one from the Crystallography Open Database"}, "values": {"curie_temperature_K": null, "mean_field_temperature_K": null, "curie_weiss_temperature_K": 0.18, "model_keeps_the_order": false, "magnon_bandwidth_meV": null, "mean_spins_with_what_they_induce_μB": {"Fe": 1.0}, "chief_couplings": [{"pair": "Fe–Fe", "distance_Å": 6.64, "neighbours": 4, "J_meV": 0.0}, {"pair": "Fe–Fe", "distance_Å": 7.06, "neighbours": 2, "J_meV": -0.01}, {"pair": "Fe–Fe", "distance_Å": 8.3, "neighbours": 2, "J_meV": 0.02}, {"pair": "Fe–Fe", "distance_Å": 8.78, "neighbours": 4, "J_meV": 0.0}, {"pair": "Fe–Fe", "distance_Å": 9.22, "neighbours": 2, "J_meV": 0.0}]}, "measured": ["Measured on K3Fe(CN)6 (phase not stated): Curie-Weiss temperature -57 K."], "ground_state": {"method": "r²SCAN", "program": "dft", "energy_above_hull_meV_per_atom": 118, "magnetic_order": "ferromagnetic", "kind_of_order_is_decided_in_this_method": false}, "notes_on_the_results": {"notes": ["They are fitted to E = −Σ J e·e over pairs of unit vectors, so a positive J favours parallel spins. There are 5 couplings, out to 9.2 Å, which take in those of longer bonds. The fit misses the energies by 0.00 meV per spin, where those energies span 0.05 meV per spin.", "All of one atom's couplings add up to: Fe +0.05 meV.", "Cooled in UppASD, the model ends in another collinear order, under 0.01 meV per spin below this order. That gain is 1.7% of the cooled state's energy. In that state the Fe–Fe pairs at 7.06 Å that are parallel in this order have a mean cosine of −1.00, and the Fe–Fe pairs at 9.22 Å that are parallel in this order have a mean cosine of −1.00.", "In a classical Monte Carlo (UppASD) the cooled state orders at 0.09 K, against 0.18 K in mean field. Since that state isn't the collinear order that was calculated, neither of its temperatures is given as a value.", "The remaining notes are on the crystal's structure and ground state.", "The magnetic order is undecided, since the lowest states are too close to rank with confidence.", "Without a U, the gap in r²SCAN of a compound with moments on an open d shell can be several times too narrow."]}, "run_times": {"this_property": ["r²SCAN single point, 13 runs (spin-polarised): from 20 s (32 atoms, 40 k-points) to 61 s (64 atoms, 16 k-points) on 16 vCPUs (AMD EPYC), summing to 8.3 min.", "UppASD, classical Heisenberg Monte Carlo temperature scan with the model's ground state (2 spins and 14 couplings per cell, supercells of some thousands of spins): 40 s on 16 vCPUs (AMD EPYC).", "Together these used 2.4 vCPU-hours."]}}